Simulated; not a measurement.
{"formula": "KLiPbSe2", "space_group": "C2/m", "property": "relaxed structure and formation energy", "method": {"name": "r²SCAN+rVV10", "program": "dft", "known_error": "On layered crystals in our tests, it missed measured formation enthalpies by 0.08 eV per atom and volumes by 1.9% on average. Its competing phases and elements may have used any of our builds. Put on one zero, their energies agreed within 0.13 meV per atom in nine of ten, but about one magnetic run in fifty ended in another state."}, "notes": ["The values with spin–orbit coupling rest on a further run, with no atom moved. All the others leave it out. In our tests on four compounds of Pb, formation energies lay 0.12 eV per atom below measured enthalpies on average without the coupling, and 0.03 below with it.", "The hull is built from a list of measured and predicted phases of these elements, in the same method. Most of those were relaxed by a learned potential and then loosely by DFT, which in a few left the potential's cell as it was.", "Without spin–orbit coupling, which lowers free atoms of Tl, Pb, Bi and Po, the cohesive energy is too high.", "A label such as Se1 counts that element's sites, in the structure's order.", "The formation energy is relative to bcc K, bcc Li, fcc Pb and trigonal Se.", "Our list of phases has no other structure of this formula, so none was compared.", "Without spin–orbit coupling, the gap in r²SCAN+rVV10 of a compound of Pb, Bi or Po can be far wider than the real one, as it is in PbTe and Bi₂Te₃.", "With spin–orbit coupling a gap in r²SCAN+rVV10 is usually too narrow, so it needn't be nearer the real one than the gap without."], "caution": "Some of these results are doubtful; see the notes after them.", "structure": {"cell": {"a": 15.182, "b": 4.343, "c": 8.814, "beta": 82.56}, "sites": [["K", "4i", 0.1954, 0, 0.201], ["Li", "4i", 0.1901, 0, 0.5794], ["Pb", "4i", 0.4648, 0, 0.2408], ["Se", "4i", 0.1355, 0, 0.8662], ["Se", "4i", 0.3632, 0, 0.5265]], "relaxed_in": "r²SCAN+rVV10", "before_relaxation": {"source": "a calculated one from the Alexandria database", "space_group": "C2/m", "cell": {"a": 15.906, "b": 4.449, "c": 9.184, "beta": 90.06}, "sites": [["K", "4i", 0.1883, 0, 0.1879], ["Li", "4i", 0.1935, 0, 0.5661], ["Pb", "4i", 0.4463, 0, 0.2804], ["Se", "4i", 0.15, 0, 0.8379], ["Se", "4i", 0.3593, 0, 0.5479]]}}, "values": {"formation_energy_eV_per_atom": -1.061, "energy_above_hull_meV_per_atom": 55, "cohesive_energy_eV_per_atom": 3.27, "band_gap_eV": 1.71, "gap_is_direct": false, "least_direct_gap_eV": 1.82, "density_g_per_cm3": 4.74, "volume_Å3_per_atom": 28.81, "magnetic_order": "none", "formation_energy_with_spin_orbit_eV_per_atom": -1.03, "band_gap_with_spin_orbit_eV": 1.54, "least_direct_gap_with_spin_orbit_eV": 1.64, "dimensions_of_bonding": 2, "is_polar": false, "nearest_neighbours_Å": {"Li–Se": 2.54, "Pb–Se": 2.78, "K–Se": 3.2}, "neighbours": {"K": "5 Se (1 at 3.20, 2 at 3.27 and 2 at 3.36 Å) and 1 Li at 3.33 Å [1 more Se at 4.07 Å]", "Li": "4 Se (2 at 2.54, 1 at 2.56 and 1 at 2.61 Å) [LiSe₄ tetrahedron, angles 107 to 118°]", "Pb": "4 Se (1 at 2.78, 2 at 2.88 and 1 at 3.52 Å) and 2 Li at 3.43 Å [PbSe₄, with angles of 81, 92, 98 and 131°]", "Se1": "1 Li at 2.56 Å, 2 Pb at 2.88 Å and 3 K (1 at 3.20 and 2 at 3.36 Å)", "Se2": "3 Li (2 at 2.54 and 1 at 2.61 Å), 2 Pb at 2.78 and 3.52 Å and 2 K at 3.27 Å"}, "shortest_distances_of_other_pairs_Å": {"Li–Li": 3.05}, "lowest_mixture_of_other_formulas": [{"formula": "KLiSe", "space_group": "P4/nmm", "share_of_atoms": 0.6, "formation_energy_eV_per_atom": -1.415, "structure_is_from": "the Materials Project"}, {"formula": "PbSe", "space_group": "Fm-3m", "share_of_atoms": 0.4, "formation_energy_eV_per_atom": -0.669, "structure_is_from": "the Materials Project"}], "energy_above_that_mixture_meV_per_atom": 55}, "notes_on_the_results": {"notes": ["DFT reaches this structure both by itself and after a learned potential has taken the relaxation's first steps. No distortion of lower symmetry was looked for, except any that an order of spins or orbitals brings, so the crystal may be unstable against one.", "The crystal's relaxation moved far from the starting structure.", "Through its 4 Se, Li shares edges with 2 Li and 2 Pb, and corners with 2 Li (Li–Se–Li 118°) and 4 Pb. Through its 4 Se, Pb shares edges with 2 Li and 1 Pb, and corners with 4 Li and 2 Pb (Pb–Se–Pb 98°). That count leaves out K.", "The strongest bonds, judged by their lengths, form layers, and the shortest contact between those is Pb–Se at 3.52 Å.", "No moments survive from a start with parallel spins.", "The band gap is indirect, from the zone-boundary point k = (0, 0, 0.5) to the zone-boundary point k = (1, 0, 0). The least direct gap lies at the zone-boundary point k = (1, 0, 0). Here k is in the reciprocal axes of the conventional cell."]}, "run_times": {"relaxation_and_ground_state": ["The learned potential PET-MAD, first guess at the structure, which DFT may not use (10 atoms): 15 s on 4 vCPUs (AMD EPYC).", "r²SCAN+rVV10 single point, 3 runs (10 atoms): from 8 s (24 k-points) to 12 s (30 k-points, spin-polarised) on 4 vCPUs (AMD EPYC), summing to 31 s.", "r²SCAN+rVV10 relaxation, 2 runs (10 atoms): 7 s (144 k-points, 2 steps) and 12 s (36 k-points, 8 steps) on 16 vCPUs (AMD EPYC).", "r²SCAN+rVV10 relaxation, 2 runs (10 atoms, 24 k-points): 10 s (2 steps) and 38 s (8 steps) on 4 vCPUs.", "r²SCAN+rVV10 single point with band energies (10 atoms, 36 k-points, bands at 86 k-points): 7 s on 16 vCPUs (AMD EPYC).", "r²SCAN+rVV10 single point with band energies, 2 runs (10 atoms, 36 k-points): 14 s (bands at 25 k-points) and 14 s (bands at 15 k-points) on 4 vCPUs (AMD EPYC).", "r²SCAN+rVV10+SOC single point with band energies, 2 runs (10 atoms, 24 k-points): 8 s (bands at 12 k-points) and 16 s (with a search for the band edges over many further k-points) on 16 vCPUs.", "Together these used 21 vCPU-minutes."]}}